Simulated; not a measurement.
{"formula": "K4PaPu3O12", "space_group": "Im-3m", "property": "orbital make-up of the electronic states", "method": {"name": "r²SCAN+U (U = 1 eV on Pu), with Löwdin's projections of the states", "program": "dft", "known_error": "We haven't tested it with a U on an f shell, and without a U another choice of orbitals often changes a share by 10 to 60% of itself, and typically moves a centre by 0.1 eV, or by 0.3 for an early metal's d and 0.7 for a metal's p."}, "notes": ["The DFT code projects the states on free atoms' orbitals, made orthogonal by Löwdin's method, and our own script averages over energy, so counts and shares are approximate.", "A shell's centre is the mean energy of the middle 80% of its filled states, over all its element's atoms, and its marks are the means around their 10% and 90% points. Its count includes its share of the bonds, so a formally empty shell has one too.", "What a shell has below the lowest energy that is counted, as in the 2s bands of N, O and F, is left out, so its count can be short.", "Energies are from the valence-band top, and states are counted down to −12 eV, or −17 for K 3p. A shell may have gaps between its marks, so its centre is a mean and needn't be a level. Weight in a distant band can pull a mark far out, and the centre too.", "The U lowers the filled states of the shell that it acts on and raises the empty ones, so these figures depend on its size.", "In reality the 5f states of Pa and Pu are much changed by spin–orbit coupling and by correlation, which are left out, so their figures are only a rough guide.", "The shares of the highest filled and the lowest empty state are means over any states that are degenerate with them. Those within 0.3 eV can differ, since a flatter band nearby can outweigh that state.", "The rest of the states lies in shells that aren't named, such as most elements' outer s, or in no orbital, as between the atoms. Most metals' empty p shells aren't projected on, so their neighbours' counts and shares take in part of that weight.", "The d shells of Pa and Pu are wide enough to take in part of the neighbours' states, so their weight in the filled states can be too high.", "The remaining notes are on the crystal's structure and ground state.", "Few compounds of Pa have been made, so a missing competing phase is likelier than usual.", "With spin–orbit coupling a gap in r²SCAN+U is usually too narrow, so it needn't be nearer the real one than the gap without.", "r²SCAN+U can choose the wrong magnetic order, or give one to a crystal that really has none."], "caution": "The crystal's structure or ground state is in some doubt; see the notes after the results.", "structure": {"cell": {"a": 8.573}, "sites": [["K", "8c", 0.25, 0.25, 0.25], ["Pa", "2a", 0, 0, 0], ["Pu", "6b", 0, 0.5, 0.5], ["O", "12d", 0.25, 0, 0.5], ["O", "12e", 0.2519, 0, 0]], "relaxed_in": "r²SCAN+U (U = 1 eV on Pu)", "starting_structure": "a calculated one from the Alexandria database"}, "values": {"filled_shells": {"K 3p": {"electrons_per_atom": 5.9, "centre_eV": -12.19, "lower_mark_eV": -12.3, "upper_mark_eV": -12.1}, "Pa 6d": {"electrons_per_atom": 1.6, "centre_eV": -3.25, "lower_mark_eV": -4.2, "upper_mark_eV": -1.8}, "Pa 5f": {"electrons_per_atom": 1.5, "centre_eV": -2.13, "lower_mark_eV": -3.1, "upper_mark_eV": -0.9}, "Pu 6d": {"electrons_per_atom": 1.5, "centre_eV": -3.11, "lower_mark_eV": -4.0, "upper_mark_eV": -1.9}, "Pu 5f": {"electrons_per_atom": 4.6, "centre_eV": -1.84, "lower_mark_eV": -3.0, "upper_mark_eV": -0.4}, "O 2p": {"electrons_per_atom": 4.7, "centre_eV": -2.22, "lower_mark_eV": -3.7, "upper_mark_eV": -0.7}}, "shares_within_0.3_eV_of_the_valence_band_top_percent": {"O 2p": 60, "Pu 5f": 37, "Pu 6d": 1, "the rest": 2}, "shares_within_0.3_eV_of_the_conduction_band_bottom_percent": {"Pu 5f": 86, "O 2p": 9, "Pa 5f": 1, "the rest": 4}, "shares_of_the_highest_filled_state_percent": {"O 2p": 66, "Pu 5f": 32, "the rest": 2}, "shares_of_the_lowest_empty_state_percent": {"Pu 5f": 99, "the rest": 1}}, "ground_state": {"method": "r²SCAN+U", "program": "dft", "energy_above_hull_meV_per_atom": 21, "magnetic_order": "antiferromagnetic"}, "notes_on_the_results": {"notes": ["The highest energy at which K 3p holds most of the states is −12.09 eV, and the next band begins 7.40 eV above that.", "The remaining notes are on the crystal's structure and ground state.", "The ground state's moments on plutonium are the spins alone, without the orbital moments that spin–orbit coupling brings. The real moments on plutonium, and their order, may be quite different, or they may vanish.", "The electrons with a U may settle in several states, and this is the lowest that a search found in this cell.", "The ground state's band edges weren't searched for again with spin–orbit coupling, so its gap with that may be too wide."]}, "run_times": {"this_property": ["r²SCAN+U single point with density of states (40 atoms, 3×3×3 k-mesh, 7×7×7 k-mesh for the density of states, spin-polarised): 74 s on 16 vCPUs (Intel Xeon)."]}}